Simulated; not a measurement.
{"material": "amorphous Sr₀.₈Al₀.₂O₁.₁ on GaN", "family": "amorphous insulators on GaN and silicon carbide", "design": {"channel": "GaN", "host": "Sr", "guest": "Al", "share": 0.2, "nitrogen": 0}, "what": "band alignment of amorphous Sr₀.₈Al₀.₂O₁.₁ on GaN(0001)", "method": "The line-up is the mean of 10 stacks in r²SCAN, and the insulator's edges are the median of 6 vibrating cells in dielectric-dependent PBE0. All were quenched with the learned potential PET-MAD. The channel's edges are HSE06's, with spin–orbit coupling. The code is our DFT code, but for the channel's lattice and spin–orbit shift and the permittivity, which are VASP's. The interfaces are abrupt, with no interlayer. A stack has a gap if r²SCAN gives it over 0.3 eV at its one k-point. The others are averaged in, and the barriers are unsound if they are the majority. VASP is version 6.6.1, in our patched build r9 for the channel, and our patched build r10 for the permittivity. Stacks and cells of the glass are tested by their structures, with limits of our own, and those that fail are left out of the means. A stack fails if no chain of bonds leads through its insulator, if it holds a molecule of N₂, or if it partly crystallised. A cell of the glass fails for either of the last two reasons, and also counts as partly crystallised if neighbouring cations' bond-order vectors q₆ overlap by over 0.5 on average. One with a bond between two anions is also run in r²SCAN on 2×2×2 k-points, and fails unless it has a gap of at least 0.5 eV there. Any that fail several tests are counted under only one. The method's own check against measurements was made without these tests. PET-MAD gives forces in two ways, as the gradient of its energy and by a quicker direct prediction, which needn't agree with it. The glass alone was quenched with the gradient. The stacks, and the glasses in the method's own check against measurements, were quenched with the direct forces. On average, the middles of the stacks' films are 87% as dense as the glass. The optical permittivity is from r²SCAN in VASP.", "check_against_measurements": {"summary": "Barriers for holes were compared with 18 photoemission values from three groups, mostly of simple oxides on GaN. A change of insulator within one group's values was 0.63 eV off, against 1.03 eV for predicting no change, but among the metal oxides alone it was hardly better than predicting no change. Barriers for electrons failed the same check (1.6 eV off, no better than no change), and oxynitrides, the interface's own dipole and the other properties are unchecked.", "properties": {"barrier for holes": {"bar": "missed, with an error in a change of 0.63 eV, where 0.5 was allowed and predicting no change gives 1.03", "least_change_taken_as_resolved": "0.65 eV"}}, "failed": {"barrier for electrons": "an error in a change of 1.63 eV, against a bar of 0.50 and 1.60 for predicting no change"}}, "known_limit": "Against 12 measured cases on GaN and SiC, ten of this method's conduction edges were within about 0.8 eV, as often high as low. MgO's was about 3 eV too low, and that of an oxide of Al and Ti 1.5 eV too high. So a change in the barrier for electrons between insulators was no better than predicting none.", "caveats": ["By our own rule, a cell is partly crystallised if its cations' strongest Bragg peak is over half a perfect crystal's. Glassy ones have 0.15 to 0.4 of it, and some lie between.", "The hybrid's gaps of these glasses can miss those of real films by about 2 eV either way. Silica's is 9.9 eV against a measured 8.9 (Afanas'ev and Stesmans, 2000), and MgO's barriers on GaN are 2.3 eV for holes and 0.1 for electrons, against a measured 1.2 and 2.8 (Supardan and colleagues, 2019)."], "percent_of_stacks_with_a_gap": 100.0, "channel_gap_ev": 3.154, "values": {"electron_barrier_ev": 1.553, "hole_barrier_ev": 0.417, "insulator_gap_ev": 5.124, "density_g_cm3": 4.175, "optical_permittivity": 3.142}, "standard_errors_of_sampling": {"electron_barrier_ev": 0.176, "hole_barrier_ev": 0.184, "insulator_gap_ev": 0.072, "density_g_cm3": 0.022, "optical_permittivity": 0.014}, "tests_of_the_structures": {"stacks": {"calculated": 10, "passed": 10}, "cells_of_the_glass": {"calculated": 6, "passed": 6}}, "definitions": "The barrier for holes is the channel's valence edge less the insulator's, and that for electrons is the insulator's conduction edge less the channel's. By our own rule, the glass's valence edge passes over one filled level for every 20 anions, which in oxides usually puts it 0.2 to 0.7 eV under the highest, and with nitrogen can put it further. Its conduction edge passes over up to as many empty levels that are spread over fewer than ten atoms.", "run_times": ["r²SCAN and HSE06 on the channel's crystal in our DFT code (4 atoms): 11 s on 16 vCPUs (Intel Xeon).", "melt and quench of the insulator on the channel with PET-MAD, 10 runs (282 atoms): 695 to 1,873 s each on 16 vCPUs (AMD EPYC, Intel Xeon).", "r²SCAN relaxation of the stack in our DFT code, 10 runs (372 atoms): 544 to 1,100 s each on 16 vCPUs (AMD EPYC, Intel Xeon).", "melt, quench and vibrations of the glass with PET-MAD, on its energy's gradient, 6 runs (105 atoms): 1,636 to 2,085 s each on 4 vCPUs (Intel Xeon).", "r²SCAN relaxation of the glass in our DFT code, 6 runs (105 atoms): 107 to 632 s each on 16 vCPUs (AMD EPYC, Intel Xeon).", "levels of the glass in our DFT code, once with HSE06 and twice with dielectric-dependent PBE0, 6 runs (105 atoms): 233 to 702 s each on 16 vCPUs (AMD EPYC, Intel Xeon)."]}